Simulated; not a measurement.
{"formula": "Mg3Cu4Zn2", "space_group": "C2/m", "property": "relaxed structure and formation energy", "method": {"name": "r²SCAN", "program": "dft", "known_error": "On alloys and other crystals with few anions or none in our tests, it missed measured formation enthalpies by 0.05 eV per atom and volumes by 1.5% on average. Its competing phases and elements may have used any of our builds. Put on one zero, their energies agreed within 0.13 meV per atom in nine of ten, but about one magnetic run in fifty ended in another state."}, "notes": ["A learned potential took the relaxation's first steps, and DFT finished it. No distortion of lower symmetry was looked for, except any that an order of spins or orbitals brings, so the crystal may be unstable against one.", "The hull is built from a list of measured and predicted phases of these elements, in the same method. Most of those were relaxed by a learned potential and then loosely by DFT, which in a few left the potential's cell as it was.", "In our tests the cohesive energies of 22 transition metals missed by 0.4 eV per atom on average, and a compound carries its elements' errors in proportion.", "The states at the Fermi level are averaged over about 0.1 eV.", "A label such as Mg1 counts that element's sites, in the structure's order.", "The formation energy is relative to hcp Mg, fcc Cu and hcp Zn.", "Our list of phases has no other structure of this formula, so none was compared."], "values": {"formation_energy_eV_per_atom": -0.185, "energy_above_hull_meV_per_atom": 0, "cohesive_energy_eV_per_atom": 2.81, "band_gap_eV": 0.0, "states_at_fermi_level_per_eV_per_atom": 0.36, "unenhanced_sommerfeld_coefficient_mJ_per_K2_per_mol_of_atoms": 0.84, "density_g_per_cm3": 5.8, "volume_Å3_per_atom": 14.57, "magnetic_order": "none", "dimensions_of_bonding": 3, "is_polar": false, "nearest_neighbours_Å": {"Cu–Zn": 2.45, "Mg–Cu": 2.88}, "neighbours": {"Mg1": "9 Cu at 2.88 to 2.92 Å, 3 Zn (1 at 2.93 and 2 at 2.94 Å) and 4 Mg (1 at 2.96, 1 at 3.05 and 2 at 3.06 Å)", "Mg2": "8 Cu (2 at 2.88, 4 at 2.91 and 2 at 2.95 Å), 4 Zn (2 at 2.92, 1 at 2.95 and 1 at 2.98 Å) and 4 Mg (1 at 2.96, 1 at 3.05 and 2 at 3.08 Å)", "Mg3": "7 Cu (3 at 2.89, 2 at 2.93 and 2 at 2.94 Å), 5 Zn (1 at 2.90, 2 at 2.94 and 2 at 2.95 Å) and 4 Mg (1 at 3.05, 1 at 3.07 and 2 at 3.08 Å)", "Cu1": "4 Zn (2 at 2.49 and 2 at 2.50 Å), 2 Cu at 2.51 Å and 6 Mg (2 at 2.93, 2 at 2.94 and 2 at 2.95 Å) [icosahedron]", "Cu2 and Cu3": "2 Zn at 2.45 to 2.47 Å, 4 Cu at 2.50 to 2.51 Å and 6 Mg at 2.88 to 2.92 Å [icosahedron]", "Zn1": "4 Cu at 2.50 Å, 2 Zn at 2.52 Å and 6 Mg (4 at 2.94 and 2 at 2.95 Å) [icosahedron]", "Zn2": "6 Cu (2 at 2.46 and 4 at 2.47 Å) and 6 Mg (2 at 2.93 and 4 at 2.94 Å) [icosahedron]", "Zn3": "5 Cu (1 at 2.45, 2 at 2.47 and 2 at 2.49 Å), 1 Zn at 2.52 Å and 6 Mg at 2.90 to 2.98 Å [icosahedron]"}, "lowest_mixture_of_other_formulas": [{"formula": "Mg2Cu3Zn", "space_group": "P6_3/mmc", "share_of_atoms": 0.667, "formation_energy_eV_per_atom": -0.173, "structure_is_from": "Alexandria"}, {"formula": "MgCuZn", "space_group": "Imma", "share_of_atoms": 0.333, "formation_energy_eV_per_atom": -0.208, "structure_is_from": "the Materials Project"}], "energy_above_that_mixture_meV_per_atom": 0}, "structure": {"cell": {"a": 8.652, "b": 5.022, "c": 12.068, "beta": 90.13}, "sites": [["Mg", "4i", 0.1665, 0, 0.4587], ["Mg", "4i", 0.1683, 0, 0.2131], ["Mg", "4i", 0.4995, 0, 0.1271], ["Cu", "4e", 0.25, 0.25, 0], ["Cu", "4i", 0.3336, 0, 0.665], ["Cu", "8j", 0.0832, 0.2498, 0.666], ["Zn", "2a", 0, 0, 0], ["Zn", "2d", 0, 0.5, 0.5], ["Zn", "4i", 0.1706, 0, 0.8309]], "relaxed_in": "r²SCAN", "before_relaxation": {"source": "a guess, made by putting other elements into another crystal's structure, and relaxing or resizing it with learned potentials", "space_group": "C2/m", "cell": {"a": 8.634, "b": 5.003, "c": 12.08, "beta": 90.17}, "sites": [["Mg", "4i", 0.1667, 0, 0.458], ["Mg", "4i", 0.1689, 0, 0.2128], ["Mg", "4i", 0.4997, 0, 0.1267], ["Cu", "4e", 0.25, 0.25, 0], ["Cu", "4i", 0.3327, 0, 0.6645], ["Cu", "8j", 0.0822, 0.2496, 0.6665], ["Zn", "2a", 0, 0, 0], ["Zn", "2d", 0, 0.5, 0.5], ["Zn", "4i", 0.1709, 0, 0.8312]]}}, "notes_on_the_results": {"notes": ["The relaxed crystal is itself among the listed phases, one built by analogy with a form of Mg₃Cu₄Al₂.", "No lower state came from starting with parallel spins."]}, "run_times": {"relaxation_and_ground_state": ["The learned potential PET-MAD, first guess at the structure, which DFT may not use (18 atoms): 13 s on 4 vCPUs (AMD EPYC).", "r²SCAN single point, 2 runs (18 atoms): 26 s (120 k-points, light settings) and 39 s (42 k-points, spin-polarised) on 4 vCPUs (Intel Xeon).", "r²SCAN single point, 3 runs (18 atoms): from 11 s (120 k-points, spin-polarised, light settings) to 26 s (336 k-points) on 16 vCPUs, summing to 52 s.", "r²SCAN relaxation, 2 runs (18 atoms): 18 s (144 k-points, 5 steps) and 20 s (336 k-points, 4 steps) on 16 vCPUs.", "r²SCAN single point with band energies (18 atoms, 192 k-points, bands at 233 k-points): 60 s on 16 vCPUs (Intel Xeon).", "Together these used 45 vCPU-minutes."]}}